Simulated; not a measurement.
{"material": "amorphous SiO₂/largely crystalline HfO₂ with an oxide layer of 50% Dy and 50% V", "family": "dipole layers between amorphous silica and largely crystalline hafnia", "design": {"dopant": "Dy", "codopant": "V", "share": 50}, "added_cations_1e14_per_cm2": {"Dy": 3.63, "V": 3.63}, "method": "Learned potentials made this structure. NEP89 quenched the two films, and PET-MAD relaxed them, and then, with every mass set to 25 u, melted the middle of the stack at 5000 K, held it at 3200 K for 4.5 ps, cooled it to 1400 K in 9 ps and then to 100 K, and relaxed it. r²SCAN in our DFT code at 500 eV (PAW, Γ point, dipole correction) then relaxed it for up to 12 steps, towards 0.12 eV/Å. Atoms tagged 0 stayed where the potentials put them, and those tagged 2 moved as one body. The undoped stacks' and crystalline oxides' values were calculated beforehand in our DFT code, with the same PAW files. A threshold shift is the vacuum step of a blank, which is the same stack with a layer of HfO₂, less this stack's. The learned potential is poor for open 4f shells, so it melted Y in place of Dy, and only the DFT relaxation tells the two apart. There Dy is trivalent, with its 4f electrons held in the core, so their levels are left out of the gap.", "check_against_measurements": "This method missed its check: for six elements, differences between mean shifts were 0.32 V off, where 0.25 was allowed and predicting no change gives 0.44. That supports a large change's direction, and not its size. The other quantities are unchecked. Measured with Dy alone, in other stacks: about −0.25 V from a 1 nm cap, of which an unknown share reached the interface (Van Elshocht et al., Journal of Vacuum Science and Technology B 27, 209, 2009). No measured shift was compared for V.", "limits": "There is no silicon channel, gate metal or fixed charge, and the layer was put at the interface by hand. The potentials have no explicit long-range electrostatics. PET-MAD's energies favour large dipoles more than r²SCAN's do, so it probably exaggerates differences between layers. The slab's free faces can set its gap. The melt's height is fixed by an assumed volume for each oxide, which the added thickness mostly repeats.", "note": "This is one small glass. Its step scatters from glass to glass by 0.6 to 1.2 V, depending on the layer, so only the mean of many is a prediction. A state's shares are as our DFT code divides it among the atoms, and another division would give other shares.", "caution": "Some of these results are doubtful; see the notes after them.", "zero_of_the_shifts": "The blank only adds HfO₂ to HfO₂, which should shift nothing, yet its vacuum step lies 0.26 ± 0.05 V from that of the stack with no layer, for an unknown cause. So the zero of these shifts is unsure by about that much, and those from the blank were mostly more negative than the measured ones.", "threshold_shift_of_all_cells_V": {"mean": -0.297, "standard_error": 0.083, "cells": 126, "mean_from_the_stack_with_no_layer": -0.037}, "r2SCAN": {"vacuum_step_hafnia_less_silica_eV": -1.288, "slab_gap_eV": 2.041, "highest_filled_state_shares": {"Si": 0.0, "O": 0.96, "Hf": 0.04, "V": 0.0, "Dy": 0.0}, "lowest_empty_state_shares": {"Si": 0.01, "O": 0.24, "Hf": 0.01, "V": 0.74, "Dy": 0.0}, "threshold_shift_V": 0.326, "largest_force_left_eV_per_angstrom": 0.105, "dopants": {"Dy": {"effective_coordination_number": 5.27, "oxygen_bond_angstrom": 2.278, "share_of_its_oxygens_on_Si": 0.45, "share_of_its_oxygens_on_Hf": 0.32}, "V": {"effective_coordination_number": 3.71, "oxygen_bond_angstrom": 1.721, "share_of_its_oxygens_on_Si": 0.35, "share_of_its_oxygens_on_Hf": 0.29}}, "Si_O_Si_bridges": 41, "oxygens_on_one_Si": 14, "O_O_bonds": 0}, "structure_from_the_learned_potentials": {"cell_angstrom": [10.5, 10.5, 30.0], "elements": "Si O Si O O Si Si O Si O O O O Si O Si O O O O Si O Si O O Si Si Si O O O O Si O O Si O O O Si O O O Si O Si O O O O O O O Si Si O O O O O O O Si Si Si O Si O O Si O O Hf Hf Hf Hf Hf O O O Hf Hf O Hf Hf O O O O O O Hf O O O O O O Hf Hf O Hf O O O O O O Hf O O O Hf O Hf O Hf Hf O O O O O Hf O Hf O O O O O Hf Hf O Hf Hf O O O O O O O O O O V Dy V Dy V Dy O O O O O O O O O Dy O O O O V O", "tags": "111100101001000000000101111000010101001010100010101100110001111111110011222122222111221121121212111112121112121222121121221212121221122121112122111111111111111111111111", "positions_angstrom": [[7.91, 5.189, 9.024], [4.471, 4.021, 11.664], [0.074, 2.898, 13.742], [9.752, 9.933, 12.292], [0.617, 8.298, 5.929], [5.634, 7.336, 8.609], [3.572, 2.754, 11.302], [6.863, 6.361, 9.059], [0.562, 0.341, 11.949], [8.092, 10.269, 8.005], [0.619, 5.64, 6.064], [5.004, 7.915, 9.958], [3.835, 1.949, 5.438], [0.667, 4.243, 6.894], [4.625, 6.351, 7.783], [8.202, 0.136, 6.41], [4.425, 3.103, 7.68], [7.179, 9.641, 5.598], [0.771, 4.534, 8.493], [8.822, 2.155, 8.639], [4.677, 1.736, 8.518], [9.159, 6.664, 12.237], [8.435, 2.931, 7.272], [2.735, 9.302, 9.628], [3.488, 1.603, 12.507], [1.142, 4.518, 11.71], [3.368, 0.011, 12.712], [1.352, 7.004, 6.524], [7.817, 1.752, 6.287], [5.42, 7.312, 5.437], [9.778, 3.491, 6.572], [0.354, 8.368, 10.259], [3.579, 0.453, 6.081], [1.845, 9.93, 12.396], [2.006, 3.444, 6.462], [3.731, 8.599, 10.682], [9.753, 10.49, 5.93], [1.272, 7.04, 8.158], [3.05, 7.444, 11.585], [5.799, 8.831, 6.003], [4.339, 9.752, 11.674], [2.869, 7.014, 5.976], [3.552, 9.92, 14.237], [7.788, 0.97, 9.053], [6.238, 1.427, 8.842], [0.658, 9.84, 6.426], [7.967, 4.72, 10.607], [2.009, 0.063, 5.872], [9.301, 6.007, 8.745], [0.725, 9.852, 8.035], [8.067, 0.496, 10.54], [7.337, 9.03, 12.152], [3.978, 0.544, 7.659], [3.627, 3.347, 6.284], [7.998, 5.578, 12.015], [0.749, 0.49, 10.355], [5.976, 8.555, 7.596], [4.214, 4.76, 5.685], [7.401, 4.099, 7.795], [1.89, 5.435, 12.864], [1.087, 8.241, 14.453], [3.959, 1.937, 9.957], [8.203, 5.229, 14.785], [0.388, 5.994, 9.073], [8.174, 10.392, 12.013], [2.045, 3.354, 11.097], [1.124, 9.574, 9.548], [10.341, 3.919, 12.465], [4.566, 9.791, 5.52], [4.319, 6.324, 6.18], [7.72, 0.983, 13.083], [0.755, 5.737, 10.663], [6.786, 4.359, 23.031], [9.373, 2.606, 24.13], [4.123, 9.608, 24.123], [1.895, 2.729, 20.007], [9.375, 9.605, 24.127], [8.226, 0.859, 24.555], [5.376, 6.107, 22.547], [2.655, 6.108, 22.742], [1.539, 4.359, 23.034], [5.434, 5.995, 20.491], [3.953, 4.839, 19.99], [7.054, 4.635, 17.803], [9.372, 6.104, 24.129], [5.417, 4.362, 24.506], [6.532, 7.996, 20.806], [8.106, 9.327, 14.718], [0.166, 7.861, 24.496], [4.112, 7.267, 19.283], [6.584, 0.892, 15.983], [1.539, 7.859, 23.026], [6.179, 8.444, 16.786], [8.225, 4.359, 24.558], [6.855, 0.813, 20.887], [0.166, 4.354, 24.504], [7.275, 4.495, 15.882], [9.329, 0.101, 16.856], [0.375, 6.4, 20.469], [8.198, 8.779, 16.672], [3.972, 2.092, 19.716], [6.788, 7.854, 23.028], [6.268, 2.89, 18.507], [2.652, 2.611, 22.746], [4.522, 9.89, 18.629], [1.185, 6.189, 18.639], [9.554, 7.467, 17.054], [0.128, 2.601, 22.548], [5.827, 2.417, 20.455], [7.907, 6.105, 22.736], [7.906, 4.59, 13.32], [5.373, 2.617, 22.546], [6.789, 0.859, 23.028], [2.652, 9.609, 22.734], [10.39, 5.738, 17.038], [5.415, 0.86, 24.495], [8.326, 9.273, 20.539], [5.785, 8.399, 18.727], [8.226, 7.852, 24.555], [7.661, 9.229, 18.677], [7.902, 2.61, 22.741], [2.976, 7.862, 24.553], [1.844, 0.897, 20.865], [4.123, 2.61, 24.132], [1.634, 7.815, 20.893], [1.537, 0.858, 23.028], [4.743, 4.772, 17.303], [2.976, 0.857, 24.554], [6.524, 6.288, 18.774], [0.125, 9.61, 22.542], [5.416, 7.859, 24.499], [3.174, 5.654, 18.265], [8.199, 0.9, 14.999], [2.975, 4.362, 24.563], [4.124, 6.109, 24.132], [4.248, 2.847, 17.759], [5.375, 9.604, 22.539], [9.331, 7.617, 20.422], [3.761, 1.574, 16.487], [6.561, 4.311, 20.869], [0.132, 6.104, 22.549], [3.873, 4.375, 14.507], [0.166, 0.854, 24.502], [7.899, 9.606, 22.746], [6.603, 6.482, 12.315], [0.463, 2.059, 18.659], [10.416, 0.476, 18.322], [4.744, 10.249, 16.243], [7.078, 7.936, 13.519], [2.717, 9.596, 19.981], [2.381, 4.926, 14.675], [4.408, 5.944, 12.567], [2.472, 3.675, 18.259], [9.029, 4.8, 18.109], [0.552, 1.572, 12.94], [3.026, 8.507, 16.447], [1.224, 4.42, 20.866], [9.767, 5.238, 15.204], [9.425, 2.498, 14.769], [1.383, 3.478, 14.54], [3.307, 6.787, 14.38], [0.615, 7.591, 12.22], [9.603, 0.105, 19.758], [1.984, 5.505, 16.308], [5.575, 8.2, 13.972], [1.272, 10.002, 18.338], [2.7, 8.329, 14.839], [7.728, 6.815, 14.803]]}, "structure_after_r2SCAN": {"cell_angstrom": [10.5, 10.5, 30.0], "elements": "Si O Si O O Si Si O Si O O O O Si O Si O O O O Si O Si O O Si Si Si O O O O Si O O Si O O O Si O O O Si O Si O O O O O O O Si Si O O O O O O O Si Si Si O Si O O Si O O Hf Hf Hf Hf Hf O O O Hf Hf O Hf Hf O O O O O O Hf O O O O O O Hf Hf O Hf O O O O O O Hf O O O Hf O Hf O Hf Hf O O O O O Hf O Hf O O O O O Hf Hf O Hf Hf O O O O O O O O O O V Dy V Dy V Dy O O O O O O O O O Dy O O O O V O", "tags": "111100101001000000000101111000010101001010100010101100110001111111110011222122222111221121121212111112121112121222121121221212121221122121112122111111111111111111111111", "positions_angstrom": [[7.9, 5.182, 9.008], [4.389, 3.934, 11.691], [-0.035, 2.766, 13.732], [9.691, 9.777, 12.258], [0.617, 8.298, 5.929], [5.634, 7.336, 8.609], [3.503, 2.669, 11.306], [6.863, 6.361, 9.059], [0.489, 0.216, 11.944], [8.092, 10.269, 8.005], [0.619, 5.64, 6.064], [4.984, 7.887, 9.956], [3.835, 1.949, 5.438], [0.667, 4.243, 6.894], [4.625, 6.351, 7.783], [8.202, 0.136, 6.41], [4.425, 3.103, 7.68], [7.179, 9.641, 5.598], [0.771, 4.534, 8.493], [8.822, 2.155, 8.639], [4.677, 1.736, 8.518], [9.058, 6.577, 12.247], [8.435, 2.931, 7.272], [2.691, 9.213, 9.636], [3.393, 1.5, 12.494], [1.05, 4.409, 11.707], [3.287, -0.091, 12.714], [1.352, 7.004, 6.524], [7.817, 1.752, 6.287], [5.42, 7.312, 5.437], [9.778, 3.491, 6.572], [0.312, 8.239, 10.204], [3.579, 0.453, 6.081], [1.77, 9.808, 12.398], [2.006, 3.444, 6.462], [3.69, 8.511, 10.686], [9.753, 10.49, 5.93], [1.272, 7.04, 8.158], [3.006, 7.342, 11.572], [5.799, 8.831, 6.003], [4.275, 9.665, 11.687], [2.869, 7.014, 5.976], [3.461, 9.789, 14.228], [7.788, 0.97, 9.053], [6.238, 1.427, 8.842], [0.658, 9.84, 6.426], [7.932, 4.656, 10.569], [2.009, 0.063, 5.872], [9.29, 5.995, 8.741], [0.725, 9.852, 8.035], [8.055, 0.455, 10.534], [7.261, 8.914, 12.08], [3.978, 0.544, 7.659], [3.627, 3.347, 6.284], [7.915, 5.477, 11.99], [0.692, 0.373, 10.361], [5.976, 8.555, 7.596], [4.214, 4.76, 5.685], [7.401, 4.099, 7.795], [1.784, 5.328, 12.872], [0.946, 8.101, 14.417], [3.936, 1.896, 9.952], [8.057, 5.084, 14.748], [0.376, 5.997, 9.081], [8.12, 10.268, 11.975], [1.97, 3.255, 11.099], [1.085, 9.48, 9.534], [10.248, 3.795, 12.454], [4.566, 9.791, 5.52], [4.319, 6.324, 6.18], [7.684, 0.821, 13.088], [0.688, 5.652, 10.679], [6.548, 4.065, 22.974], [9.136, 2.312, 24.073], [3.885, 9.314, 24.066], [1.73, 2.439, 19.975], [9.138, 9.311, 24.07], [7.989, 0.565, 24.498], [5.139, 5.812, 22.49], [2.417, 5.814, 22.685], [1.302, 4.065, 22.977], [5.259, 5.718, 20.435], [3.773, 4.559, 19.954], [6.873, 4.367, 17.744], [9.135, 5.81, 24.072], [5.179, 4.067, 24.449], [6.327, 7.708, 20.753], [8.017, 9.123, 14.647], [-0.071, 7.566, 24.439], [3.931, 6.994, 19.222], [6.497, 0.64, 15.944], [1.302, 7.565, 22.969], [6.008, 8.183, 16.716], [7.987, 4.065, 24.501], [6.641, 0.52, 20.828], [-0.072, 4.06, 24.447], [7.099, 4.346, 15.818], [9.2, -0.208, 16.819], [0.158, 6.108, 20.426], [8.026, 8.47, 16.591], [3.786, 1.822, 19.688], [6.551, 7.559, 22.971], [6.081, 2.622, 18.453], [2.415, 2.316, 22.689], [4.359, 9.62, 18.567], [0.994, 5.906, 18.611], [9.375, 7.184, 17.067], [-0.11, 2.307, 22.491], [5.647, 2.14, 20.399], [7.669, 5.81, 22.679], [7.798, 4.464, 13.269], [5.136, 2.322, 22.49], [6.552, 0.564, 22.971], [2.414, 9.315, 22.678], [10.221, 5.466, 17.016], [5.178, 0.566, 24.438], [8.127, 9.005, 20.494], [5.615, 8.117, 18.655], [7.989, 7.557, 24.498], [7.506, 8.908, 18.609], [7.664, 2.316, 22.684], [2.738, 7.568, 24.496], [1.651, 0.6, 20.812], [3.885, 2.316, 24.075], [1.43, 7.512, 20.845], [1.299, 0.564, 22.971], [4.542, 4.519, 17.259], [2.738, 0.563, 24.497], [6.353, 6.007, 18.711], [-0.113, 9.316, 22.485], [5.179, 7.565, 24.442], [2.976, 5.393, 18.244], [8.136, 0.684, 15.008], [2.738, 4.068, 24.506], [3.887, 5.815, 24.075], [4.056, 2.608, 17.735], [5.138, 9.31, 22.482], [9.137, 7.355, 20.402], [3.618, 1.35, 16.433], [6.369, 4.033, 20.826], [-0.106, 5.81, 22.492], [3.774, 4.26, 14.476], [-0.071, 0.559, 24.445], [7.661, 9.312, 22.689], [6.515, 6.364, 12.282], [0.353, 1.715, 18.578], [10.261, 0.146, 18.291], [4.635, 10.038, 16.229], [7.009, 7.832, 13.466], [2.55, 9.29, 19.971], [2.275, 4.797, 14.649], [4.33, 5.851, 12.596], [2.273, 3.411, 18.224], [8.848, 4.502, 18.048], [0.456, 1.446, 12.926], [2.839, 8.386, 16.418], [1.021, 4.122, 20.814], [9.62, 5.036, 15.164], [9.34, 2.318, 14.769], [1.29, 3.344, 14.51], [3.201, 6.676, 14.387], [0.523, 7.482, 12.202], [9.381, -0.146, 19.709], [1.842, 5.339, 16.282], [5.498, 8.089, 13.901], [1.06, 9.599, 18.367], [2.556, 8.213, 14.812], [7.611, 6.678, 14.795]]}, "notes_on_the_results": {"known_limit": "Where our DFT code holds a lanthanide's 4f shell in the core, it uses pslibrary's PAW files with an added f projector. That projector was set by agreement with VASP, so a repeat in VASP isn't wholly independent. "}, "run_times": ["melt and quench of 2 cells with the learned potential PET-MAD, 64 runs (168 atoms): 2,543 to 5,725 s each on 4 vCPUs (AMD EPYC, Intel Xeon).", "r²SCAN relaxation in our DFT code, 128 runs (168 atoms): 115 to 1,198 s each on 16 vCPUs (AMD EPYC, Intel Xeon).", "HSE06 single point in our DFT code, 4 runs (168 atoms): 693 to 1,513 s each on 16 vCPUs (AMD EPYC, Intel Xeon)."]}